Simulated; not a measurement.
{"series": "A molecule breaks one of a surface atom's bonds (the proton's relay: none; the surface: Si(100)-(2×1), with one F on each dimer atom; the site: 1; the bond: to *Si (a back bond); the atom's end groups: F; the atom's bonds to the solid: 3; the dopant: As)", "what_changes": "the etchant", "about": "These values are gathered from the members' own records, and the series may have further members that aren't given here. A pair of members is compared in the methods that have both. The methods disagree on it if two put it in opposite orders, each by more than any stated margin, and it's otherwise too close to tell if one is within that margin. Signs are counted likewise. A percentage is null where the mean size is within the margin. Agreement between methods doesn't show that they're right.", "quantities": [{"quantity": "the reaction energy, in eV", "methods_and_checks": ["Plane-wave PAW DFT on slabs in VASP 6.6.1, with no zero-point terms. A learned potential proposed the structures, r²SCAN+rVV10 converged them, and any other method is a single point on those. Where 17 saddles from the same search were set against experiments, mostly for small molecules on silicon and metals, r²SCAN+rVV10's energy from the gas was off by 0.38 eV on average (70% of their mean size), and too low in 16. Against seven measured activation energies of eliminations from silanes, halodisilanes and germanes in the gas, r²SCAN+rVV10 with zero-point terms was off by 0.18 eV on average (8%), and missed our mark on the changes between like reactions (0.28 eV off, or about 100% of their mean size). On those molecules ωB97M-V (7%) and CCSD(T) (5%) met our marks. The highest step of one atom's removal didn't predict the measured activation energies of eight whole etches of Si and SiO₂, and missed our mark. Three of those, all by halogens or their atoms, had a stage for which no path to a stable product was found, and the other five were off by 0.8 eV on average (about 80%). These checks, and any counts of repeated searches, are from calculations in our DFT code, another code. The quickest 26 of 28 steps that were searched afresh in both codes had the same sort of outcome, though in one a search found only a part of the path. Their r²SCAN+rVV10 barriers and other energies differed by a mean 0.018 eV (under 2%), and by at most 0.05 eV but for two reaction energies (0.13 and 0.28 eV), whose searches probably found different products. The other 2 weren't compared. RPBE has no dispersion term, so can put a state that dispersion binds, as it does a large adsorbed molecule, far too high. The methods' agreement is therefore also counted without it."], "members": [{"member": "F₂", "note": "Its own record lists a doubt. A search for the etchant's first reaction there has a record of its own.", "r²SCAN+rVV10": -7.13, "HSE06-D3(BJ)": -6.8, "rev-vdW-DF2": -6.69, "RPBE": -6.04}, {"member": "HF", "note": "Its own record lists a doubt.", "r²SCAN+rVV10": -0.77, "HSE06-D3(BJ)": -0.51, "rev-vdW-DF2": -0.61, "RPBE": -0.21}], "agreement": {"margin": 0.03, "all methods but RPBE": {"on_each_member's_sign": {"agree": 2, "disagree": 0}, "on_each_pair's_order": {"agree": 1, "disagree": 0}}, "all methods": {"on_each_member's_sign": {"agree": 2, "disagree": 0}, "on_each_pair's_order": {"agree": 1, "disagree": 0}}, "HSE06-D3(BJ) against r²SCAN+rVV10": {"on_each_member's_sign": {"agree": 2, "disagree": 0}, "on_each_pair's_order": {"agree": 1, "disagree": 0}, "mean_difference": 0.295, "mean_absolute_difference_as_percent_of_the_mean_size": 7.5, "mean_absolute_difference_in_changes_between_members_as_percent_of_their_mean_size": 1.1}, "rev-vdW-DF2 against r²SCAN+rVV10": {"on_each_member's_sign": {"agree": 2, "disagree": 0}, "on_each_pair's_order": {"agree": 1, "disagree": 0}, "mean_difference": 0.3, "mean_absolute_difference_as_percent_of_the_mean_size": 7.6, "mean_absolute_difference_in_changes_between_members_as_percent_of_their_mean_size": 4.4}, "RPBE against r²SCAN+rVV10": {"on_each_member's_sign": {"agree": 2, "disagree": 0}, "on_each_pair's_order": {"agree": 1, "disagree": 0}, "mean_difference": 0.825, "mean_absolute_difference_as_percent_of_the_mean_size": 20.9, "mean_absolute_difference_in_changes_between_members_as_percent_of_their_mean_size": 8.3}}}]}